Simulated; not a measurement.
{"formula": "Sr2MgPt3Sn4", "space_group": "P-4m2", "property": "relaxed structure and formation energy", "method": {"name": "r²SCAN", "program": "our DFT code", "known_error": "On alloys and other crystals with few anions or none in our tests, it missed measured formation enthalpies by 0.05 eV per atom and volumes by 1.5% on average. Its competing phases and elements may have used any of our builds. Put on one zero, their energies agreed within 0.13 meV per atom in nine of ten, but about one magnetic run in fifty ended in another state."}, "notes": ["A learned potential took the relaxation's first steps, and DFT finished it. No distortion of lower symmetry was looked for, except any that an order of spins or orbitals brings, so the crystal may be unstable against one.", "The values with spin–orbit coupling rest on a further run, with no atom moved. All the others leave it out. In our tests on six compounds, our DFT code and VASP differed by 0.01 eV per atom on average in the coupling's effect on the formation energy.", "The hull is built from a list of measured and predicted phases of these elements, in the same method. Most of those were relaxed by a learned potential and then loosely by DFT, which in a few left the potential's cell as it was.", "In our tests the cohesive energies of 22 transition metals missed by 0.4 eV per atom on average, and a compound carries its elements' errors in proportion.", "The states at the Fermi level are averaged over about 0.1 eV.", "A label such as Pt1 counts that element's sites, in the structure's order.", "The formation energy is relative to fcc Sr (ferromagnetic in r²SCAN, unlike the real metal; the moments lower that metal by about 8 meV per Sr atom), hcp Mg, fcc Pt and grey Sn.", "Our list of phases has no other structure of this formula, so none was compared.", "r²SCAN puts grey tin, the reference for Sn, about 0.1 eV per atom too far below white tin, the metal (against the real difference in Mehl et al., arXiv:2010.07168). So a metal's formation energy can be about 0.1 eV too high for each Sn atom, as our fit to measured intermetallics also finds, with a wide scatter. That changes its energy above the hull only where elemental Sn is a competing phase."], "values": {"formation_energy_eV_per_atom": -0.771, "energy_above_hull_meV_per_atom": 56, "cohesive_energy_eV_per_atom": 4.31, "band_gap_eV": 0.0, "states_at_fermi_level_per_eV_per_atom": 0.44, "unenhanced_sommerfeld_coefficient_mJ_per_K2_per_mol_of_atoms": 1.04, "density_g_per_cm3": 8.79, "volume_Å3_per_atom": 23.79, "magnetic_order": "none", "formation_energy_with_spin_orbit_eV_per_atom": -0.753, "band_gap_with_spin_orbit_eV": 0.0, "states_at_fermi_level_with_spin_orbit_per_eV_per_atom": 0.45, "dimensions_of_bonding": 3, "is_polar": false, "nearest_neighbours_Å": {"Pt–Sn": 2.66, "Mg–Sn": 2.79, "Sr–Sn": 3.48}, "neighbours": {"Sr": "8 Sn (4 at 3.48 and 4 at 3.62 Å), 6 Pt (4 at 3.53 and 2 at 3.66 Å) and 2 Mg at 3.66 Å", "Mg": "4 Sn at 2.79 Å, 4 Pt at 3.24 Å and 4 Sr at 3.66 Å", "Pt1": "4 Sn at 2.79 Å, 4 Mg at 3.24 Å and 4 Sr at 3.66 Å", "Pt2": "5 Sn (1 at 2.66 and 4 at 2.69 Å) and 4 Sr at 3.53 Å", "Sn1 and Sn2": "4 Pt at 2.69 Å, 4 Sn at 3.24 Å and 4 Sr at 3.62 Å [distorted cuboctahedron]", "Sn3": "3 Pt (1 at 2.66 and 2 at 2.79 Å), 2 Mg at 2.79 Å and 4 Sr at 3.48 Å"}, "lowest_mixture_of_other_formulas": [{"formula": "SrPtSn2", "space_group": "Cmcm", "share_of_atoms": 0.8, "formation_energy_eV_per_atom": -0.806, "structure_is_by_analogy": true}, {"formula": "MgPt", "space_group": "P4/mmm", "share_of_atoms": 0.2, "formation_energy_eV_per_atom": -0.912, "structure_is_by_analogy": true}], "energy_above_that_mixture_meV_per_atom": 56}, "structure": {"cell": {"a": 4.586, "c": 11.31}, "sites": [["Sr", "2g", 0, 0.5, 0.2525], ["Mg", "1a", 0, 0, 0], ["Pt", "1b", 0.5, 0.5, 0], ["Pt", "2g", 0, 0.5, 0.6241], ["Sn", "1c", 0.5, 0.5, 0.5], ["Sn", "1d", 0, 0, 0.5], ["Sn", "2g", 0, 0.5, 0.8597]], "relaxed_in": "r²SCAN", "before_relaxation": {"source": "a calculated one from the Alexandria database", "space_group": "P-4m2", "cell": {"a": 4.622, "c": 11.364}, "sites": [["Sr", "2g", 0, 0.5, 0.2515], ["Mg", "1a", 0, 0, 0], ["Pt", "1b", 0.5, 0.5, 0], ["Pt", "2g", 0, 0.5, 0.6251], ["Sn", "1c", 0.5, 0.5, 0.5], ["Sn", "1d", 0, 0, 0.5], ["Sn", "2g", 0, 0.5, 0.8597]]}}, "notes_on_the_results": {"notes": ["No lower state came from starting with parallel spins."]}, "run_times": {"relaxation_and_ground_state": ["The learned potential PET-MAD, first guess at the structure, which DFT may not use (10 atoms): 12 s on 4 vCPUs (Intel Xeon).", "Our DFT code, r²SCAN single point, 5 runs (10 atoms): from 11 s (128 k-points, light settings) to 23 s (384 k-points) on 4 vCPUs (AMD EPYC), summing to 88 s.", "Our DFT code, r²SCAN relaxation, 2 runs (10 atoms): 12 s (384 k-points, 4 steps) and 15 s (192 k-points, 5 steps) on 16 vCPUs (AMD EPYC).", "Our DFT code, r²SCAN single point with band energies (10 atoms, 196 k-points, bands at 101 k-points): 17 s on 16 vCPUs (AMD EPYC).", "Our DFT code, r²SCAN single point with density of states (10 atoms, 147 k-points, 1,176-point k-mesh for the density of states): 11 s on 16 vCPUs (AMD EPYC).", "Our DFT code, r²SCAN+SOC single point with density of states (10 atoms, 147 k-points, 1,176-point k-mesh for the density of states): 34 s on 16 vCPUs (AMD EPYC).", "Together these used 30 vCPU-minutes."]}}